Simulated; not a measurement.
{"formula": "CaFeF5", "space_group": "P2_1/c", "property": "lattice thermal conductivity", "of": {"temperature_K": 600}, "method": {"name": "the phonons' Boltzmann equation with three-phonon, four-phonon and isotope scattering but none by spins, and wave-like tunnelling between branches, on forces from r²SCAN+U", "program": "The DFT code, phono3py 4.13 and FourPhonon 1.3, with our own scripts for the force constants", "known_error": "In our tests near 300 K, some in PBEsol, crystals that were too anharmonic for this method or had imaginary modes came out at 0.3 to 4 times the measured value."}, "notes": ["The forces are those of the antiferromagnetic state that was calculated, at 0 K. Heat that the spins carry is left out, and so is their scattering of phonons. That scattering would lower the lattice's part, above all where the spins are disordered. In our test at 300 K, MnF₂, MnO and MnTe, and NiO and Fe₂O₃ with a U, came out at 0.7 to 1.4 times their measured conductivities, but Cr₂O₃ at 3.4 times.", "An element's sites are numbered in the order in which the structure lists them.", "Wavevectors q are in the reciprocal axes of the conventional cell.", "The remaining notes are on the crystal's structure and ground state.", "In our tests on five chlorides and bromides, the gap in r²SCAN with a U was up to 1.5 eV too narrow. We have tested no fluoride, whose gap may be several eV too narrow.", "r²SCAN+U can choose the wrong magnetic order, or give one to a crystal that really has none."], "caution": "Some of these results are doubtful; see the notes after them.", "values": {"conductivity_W_per_m_K": null}, "structure": {"cell": {"a": 5.494, "b": 10.118, "c": 7.601, "beta": 109.79}, "sites": [["Ca", "4e", 0.0308, 0.02, 0.2549], ["Fe", "4e", 0.3934, 0.2457, 0.6], ["F", "4e", 0.104, 0.1196, 0.5551], ["F", "4e", 0.1434, 0.1117, 0.0037], ["F", "4e", 0.3254, 0.64, 0.3615], ["F", "4e", 0.3467, 0.2023, 0.3371], ["F", "4e", 0.3867, 0.6004, 0.8089]], "relaxed_in": "r²SCAN+U (U = 2.5 eV on Fe)", "starting_structure": "a measured one from the Crystallography Open Database"}, "ground_state": {"method": "r²SCAN+U", "program": "dft", "energy_above_hull_meV_per_atom": 15, "magnetic_order": "antiferromagnetic"}, "notes_on_the_results": {"notes": ["The conductivity isn't settled, since at 600 K the calculated widths of its phonons are on average 14.9% of their frequencies, and we trust this perturbation theory only up to 8%. Without four-phonon scattering, whose calculated rates are unsure once they are so high, the mean width would be 8.0%. The fitted force constants give no imaginary phonon.", "The solution itself came to 1.31 W/(m K), as a mean over directions. That and the figures below may be far off, and count as no values. In our tests, crystals that were too anharmonic mostly came out at 0.4 to 0.9 times their measured conductivities, but CuI at 4 times. The force constants were fitted to the forces in 70 randomly displaced supercells, with Born charges found by perturbation theory with PBEsol+U, on the crystal as relaxed in that, with a U of 3.5 eV on Fe.", "By direction, the solution came to 1.27 W/(m K) along a, 1.32 along b and 1.34 along c.", "The heat capacity is 2.79 MJ/(m³ K). In displacements as large as classical thermal motion's, the cubic forces are 28% of the harmonic ones. The strongest bonds set that figure, which says little of a loosely held atom. Over all the modes, most of which carry little heat, the phonons' widths are on average 14.9% of their frequencies, and would be 8.0% without four-phonon scattering. Four-phonon collisions make 36% of the scattering of those that carry the heat.", "Half of the heat is carried by phonons below 53 cm⁻¹, and nine tenths below 385, in a spectrum that reaches 654. Half is carried by free paths of over 1.5 nm, in modes that hold 0.82% of the heat capacity. Half is carried by phonons that are faster than 2.2 km/s, and half by those that live longer than 0.80 ps. These medians follow whichever modes still carry the heat, so more scattering can raise them.", "By frequency, in steps of 50 cm⁻¹ from zero, the shares of the heat are 48, 13, 8, 6, 6, 5, 3, 2, 3 and 2%, with 5% above 500. By branch, counted from the lowest at each wavevector, the first 6 carry 32, 18, 4, 1, 1 and 1%, and the other 78 together 43%.", "These are the 8 modes with the largest shares of the heat on this mesh of 225 wavevectors, each with its number of equivalent wavevectors, its frequency, speed and lifetime, and their joint share: branch 2 at q = (1/9, 1/5, 0), ×4, 25 cm⁻¹, 2.8 km/s, 8.7 ps, 4.4%; branch 1 at q = (0, 1/5, 0), ×2, 21 cm⁻¹, 3.2 km/s, 12 ps, 4.3%; branch 1 at q = (0, 0, 1/5), ×2, 24 cm⁻¹, 3.1 km/s, 6.5 ps, 3.0%; branch 1 at q = (1/9, 0, 0), ×2, 14 cm⁻¹, 2.0 km/s, 19 ps, 2.9%; branch 1 at q = (1/9, 1/5, 0), ×4, 19 cm⁻¹, 2.0 km/s, 9.6 ps, 2.5%; branch 1 at q = (1/9, 2/5, 0), ×4, 40 cm⁻¹, 4.0 km/s, 2.5 ps, 2.2%; branch 1 at q = (0, 1/5, 1/5), ×4, 31 cm⁻¹, 3.2 km/s, 2.8 ps, 2.2%; branch 1 at q = (1/9, 1/5, −1/5), ×4, 27 cm⁻¹, 3.1 km/s, 2.9 ps, 2.1%. The modes nearest Γ also stand for the longer waves that the mesh misses, so their shares, and those of the lowest frequencies, depend on the mesh. The four-phonon rates are sampled at random, so the lifetime and share of a mode that is scattered mostly that way can be far off.", "It would be 26% higher without four-phonon scattering, the same with one isotope of each element, and the same by relaxation times, which treat every collision as resisting the flow. Tunnelling between modes gives 69% of it, or 0.90 W/(m K), which is left out of the shares of the heat above. Our own correction for the longest sound waves, which phono3py's mesh samples poorly, gives 4% of the conductivity. In grains of 100 nm, whose walls scatter every phonon, it is 1.28 W/(m K), or 98% as much. Of the heat in those grains, tunnelling aside, half is carried below 66 cm⁻¹ and nine tenths below 414, and the lowest three branches carry 50%. With the bulk crystal's tunnelling, the conductivity within such a grain is 1.24 W/(m K) along a, 1.27 along b and 1.32 along c. Tunnelling isn't calculated again for the mean values without four-phonon scattering, with one isotope of each element and in grains, but is held at 0.90 W/(m K).", "By the fitted force constants, the lowest optical mode at Γ is 53 cm⁻¹, with 93% of its kinetic energy on F (34% on F3 and 31% on F5); and the lowest mode of the waves that double the cell, at q = (1/2, 0, 0), is 50 cm⁻¹, moving the atoms mostly along c, with 42% of its kinetic energy on F (12% on F1 and 11% on F2), 32% on Fe and 27% on Ca.", "At 600 K its phonons are strongly damped. Heat then also shifts their frequencies, which is left out, and can change the value by a third or more.", "A separate calculation of its harmonic spectrum, by frozen waves, found no imaginary mode at its own wavevectors."]}, "run_times": {"this_property": ["Drawing of randomly displaced supercells: 3 s on 4 vCPUs (AMD EPYC).", "r²SCAN+U single point, 20 runs (spin-polarised): from 39 s (84 atoms, 3 k-points) to 9.4 min (112 atoms, 4 k-points) on 4 vCPUs, summing to 44 min.", "r²SCAN+U single point, 46 runs (spin-polarised): from 11 s (84 atoms, 3 k-points) to 75 s (140 atoms, 4 k-points) on 16 vCPUs, summing to 29 min.", "r²SCAN+U single point, 8 runs (spin-polarised): from 3 s (112 atoms, 4 k-points) to 5 s (140 atoms, 6 k-points) on one H100 GPU, summing to 31 s.", "PBEsol+U single point (28 atoms, 24 k-points, spin-polarised): 38 s on 4 vCPUs (AMD EPYC).", "PBEsol+U single point (28 atoms, 108 k-points, spin-polarised): 39 s on 16 vCPUs (AMD EPYC).", "PBEsol+U relaxation (28 atoms, 24 k-points, spin-polarised, 5 steps): 19 s on 16 vCPUs (AMD EPYC).", "PBEsol+U single point with band energies, 2 runs (28 atoms, 108 k-points, spin-polarised): 58 s (bands at 30 k-points) and 79 s (bands at 77 k-points) on 16 vCPUs (AMD EPYC).", "PBEsol+U DFPT permittivity and Born charges with their ground state (28 atoms, 40 k-points, 48-point k-mesh for the field's response in a reduced basis, spin-polarised): 9.0 min on 16 vCPUs (Intel Xeon).", "phono3py and FourPhonon, phonon Boltzmann transport with three-phonon scattering and randomly sampled four-phonon processes, after a fit of force constants to given forces (28 atoms, 225 three-phonon q-points): 10 min on 16 vCPUs (AMD EPYC).", "Together these used 17 vCPU-hours and 31 s of an H100."]}}